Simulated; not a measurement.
{"formula": "BaHfSi3O9", "space_group": "P-6c2", "property": "Pockels effect", "method": {"name": "r²SCAN perturbation theory for χ⁽²⁾, the Raman tensors, the Born charges and the vibrations at Γ, in a clamped cell at 0 K and at low optical frequency", "program": "The DFT code, with our own scripts for combining those by Veithen, Gonze and Ghosez's formula", "known_error": "In our tests on ten bulk crystals with gaps over 1.5 eV in r²SCAN, a main entry was typically 16% from the measured one and 0.6 to 1.3 times it, but three or four times off against films of AlN and GaN, and other entries were rougher."}, "notes": ["r is in Voigt's notation, with x along a and z along c. Symmetry gives the entries that aren't listed, and all change sign in the inverted crystal.", "Each largest value is over all polarisations of the light and directions of the field. The field's sense, which isn't given, is the one that makes r positive, and its parts' signs follow that.", "A field E changes the refractive index n by −n³rE/2.", "The values leave out spin–orbit coupling.", "The remaining notes are on the crystal's structure and ground state.", "The gap in r²SCAN is typically 20 to 30% too narrow, by our tests."], "structure": {"cell": {"a": 6.772, "c": 10.021}, "sites": [["Ba", "2a", 0, 0, 0], ["Hf", "2c", "1/3", "2/3", 0], ["Si", "6k", 0.4443, 0.0529, 0.25], ["O", "6k", 0.4202, 0.2827, 0.25], ["O", "12l", 0.0869, 0.4081, 0.1165]], "relaxed_in": "r²SCAN", "starting_structure": "a calculated one from the Materials Project"}, "values": {"largest_r_pm_per_V": 1.36, "largest_n3r_pm_per_V": 6.42, "largest_n3r_over_the_permittivity_along_the_field_pm_per_V": 0.75, "of_the_largest_r": {"light_polarised": "along a", "field": "at θ = 90° from z and φ = 90° from x", "electrons_part_pm_per_V": 0.22, "ions_part_pm_per_V": 1.14, "clamped_permittivity_along_the_field": 8.51, "vibrations_that_give_most": [{"frequency_cm-1": 108, "part_pm_per_V": 0.58, "kinetic_energy": "74% on Ba and 11% on O"}, {"frequency_cm-1": 373, "part_pm_per_V": 0.36, "kinetic_energy": "90% on O"}, {"frequency_cm-1": 159, "part_pm_per_V": 0.18, "kinetic_energy": "61% on O and 38% on Si"}]}, "r_pm_per_V": {"r22": -1.36}, "electrons_parts_pm_per_V": {"r22": -0.22}, "ions_parts_pm_per_V": {"r22": -1.14}, "refractive_indices_for_light_polarised": {"across c": 1.677, "along c": 1.68}}, "ground_state": {"method": "r²SCAN", "program": "dft", "energy_above_hull_meV_per_atom": 0, "magnetic_order": "none"}, "notes_on_the_results": {"notes": ["The electrons' response keeps r²SCAN's own gap, which is about 5.3 eV on its k-mesh, though a mesh can miss the band edges. The cell is clamped, as above its acoustic resonances, so the part that a piezoelectric strain adds is left out.", "The product n³r is largest for about the same light and field as r.", "The ratio of n³r to the clamped permittivity along the field is largest for about the same light and field as r."]}, "run_times": {"this_property": ["r²SCAN DFPT Raman tensors and χ⁽²⁾ with their ground state (28 atoms, 18 k-points, further k-points of its own for the field's response): 79 s on 16 vCPUs (AMD EPYC).", "r²SCAN DFPT Γ-point phonons, permittivity and Born charges with their ground state (28 atoms, 48 k-points, further k-points of its own for the field's response): 93 s on 16 vCPUs (AMD EPYC).", "Together these used 46 vCPU-minutes."]}}